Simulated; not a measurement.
{"title": "Diffusion of Na through RhAl, by Rh vacancies", "series": ["Guests in RhAl, on the Rh site", "Na in intermetallic compounds, on a host atom's site"], "method": "Plane-wave PAW DFT in our DFT code, in a neutral periodic cell of the ideal crystal, of fixed size, at 0 K, with no zero-point energy or spin–orbit coupling. The learned potential PET-OMat-S 1.0 proposed starting structures, and gives none of the values. r²SCAN relaxed them with quicker settings: a 2×2×2 k-mesh, a smearing of 0.2 eV, coarser grids, larger cores for a host's late metals, and plane waves that fade out around 390 eV. r²SCAN's energies are single points at those structures, on a 8×8×8 mesh (interpolated from a coarser one) with that cutoff at 450 eV and a search for lower electronic and magnetic states, and are extrapolated from a smearing of 0.1 eV to none. PBEsol, RPBE and optB86b-vdW gave single points on the coarse mesh, with spin only where r²SCAN has moments and with those structures stretched to each one's own lattice, and take r²SCAN's correction for the mesh.", "search": "The potential found 7 forms and tried 28 paths between them. r²SCAN then made 8 relaxations, screened the saddles that could matter by single points, and made 3 climbing-image elastic bands, from bent starts. No saddle's vibrations were calculated. The search allows one vacancy, within 5.4 Å of the guest, and at most one host atom on a wrong site, so it leaves out clusters of vacancies. This is diffusion through the perfect lattice, while in a real film grain boundaries are often much faster.", "definitions": "The migration barrier is the highest saddle of the lowest path found on which the guest can travel without end, over the defect's lowest form. The pair has to travel as a whole, so the vacancy must also get round the guest, or leave it and come back. A binding energy is positive where the two attract. The activation energies are the highest saddle over the lone guest on its site, with and without the cost of making the vacancy, and hold at low temperature while few guests are paired. But where a vacancy costs less than the binding energy, most guests on these sites are paired in equilibrium, so the one with equilibrium vacancies counts from the pair, and equals the migration barrier. Clusters aren't allowed for. A guest that prefers another sort of site has to pay that difference too. A removed host atom goes to a reservoir at either of two limits. Each is where the host meets that pure element (face-centred cubic Rh; face-centred cubic Al) or, if that comes first, where the other element's vacancies cost nothing. Each method has its own limits, which are named as in r²SCAN. These are outer bounds, which ignore antisites, the host's other compounds and any that the guest would form. A relaxation volume is by how much the defect would swell a free crystal, and directions are on the conventional cell's three axes.", "known_errors": "Against measurements, the main method's activation energies with equilibrium vacancies, taken at a pure element's chemical potential or midway between the two and not at these records' narrower limits, were 51% off on average (2.25 eV, and at worst 101% too high, for Mo in MoSi₂) for 10 cases in TiC, ZrC, NbC, NiAl, MoSi₂, TiSi₂, CoSi₂ and TiN, and 9 were too high. That misses our mark for the values. The other functionals erred alike. The cell's size and the search's limits explain a part. The rest, which wasn't tested, is probably that real samples are off stoichiometry, and diffuse by clusters of defects or along boundaries. So diffusion in a real film may be many decades faster. The barrier wasn't checked apart from the other terms. In tests, a final mesh 1.6 times as dense moved 9 barriers by 0.01 eV on average (0.4% of their size, and 0.03 eV at most), and 21 vacancies' formation energies by 0.03 eV on average (1.4% of their size, and 0.13 eV at most). Cells of twice the size moved 14 barriers by 0.09 eV on average (3.0% of their size, and 0.39 eV at most), and 12 vacancies' formation energies by 0.07 eV on average (2.3% of their size, and 0.29 eV at most). VASP in our DFT code's place moved 7 barriers by 0.01 eV on average (0.3% of their size, and 0.02 eV at most), and 4 vacancies' formation energies by 0.01 eV on average (0.3% of their size, and 0.02 eV at most). The search can miss a lower path or form. Of 53 routes that a test searched again, twice as hard and with other potentials, 4 ended with a saddle or a resting form over 0.1 eV lower, and 2 with one that much higher, by up to 23% of the barrier. Binding energies are less sure in proportion. The denser mesh moved 7 of them by 0.03 eV on average (9% of their size, and 0.06 eV at most), and the larger cells moved 10 by 0.04 eV (10%, and 0.14 eV at most).", "doubts": ["Some of these results are doubtful; see the notes after them."], "host": {"name": "RhAl", "structure": "CsCl type", "space_group": "Pm-3m (221)", "r²SCAN lattice constants, Å": [2.979, 2.979, 2.979], "r²SCAN bulk modulus, GPa": 213, "supercell": "108 sites, at least 12.64 Å from their images", "formation energy, eV per atom": {"r²SCAN": -1.16, "PBEsol": -1.09, "RPBE": -1.06, "optB86b-vdW": -1.07}, "r²SCAN mean Bader charges, e": {"Rh": -2.15, "Al": 2.15}, "r²SCAN chemical potentials, in eV from the pure elements'": {"Rh-rich (where Al vacancies cost nothing)": {"Rh": -0.2, "Al": -2.13}, "Al-rich (where Rh vacancies cost nothing)": {"Rh": -1.98, "Al": -0.34}}}, "values": {"migration barrier, eV": {"r²SCAN": 3.56, "PBEsol": 3.5, "RPBE": 3.14, "optB86b-vdW": 3.33}, "vacancy's formation energy, eV": {"against pure Rh": {"r²SCAN": 1.98, "PBEsol": 1.94, "RPBE": 1.82, "optB86b-vdW": 1.85}, "Rh-rich (where Al vacancies cost nothing)": {"r²SCAN": 1.78, "PBEsol": 1.94, "RPBE": 1.59, "optB86b-vdW": 1.73}, "Al-rich (where Rh vacancies cost nothing)": {"r²SCAN": 0.0, "PBEsol": 0.0, "RPBE": 0.0, "optB86b-vdW": 0.0}}, "activation energy with equilibrium vacancies, eV": {"Rh-rich (where Al vacancies cost nothing)": {"r²SCAN": 5.21, "PBEsol": 5.3, "RPBE": 4.6, "optB86b-vdW": 4.93}, "Al-rich (where Rh vacancies cost nothing)": {"r²SCAN": 3.56, "PBEsol": 3.5, "RPBE": 3.14, "optB86b-vdW": 3.33}}, "binding energy of the lowest pair, eV": {"r²SCAN": 0.14, "PBEsol": 0.13, "RPBE": 0.13, "optB86b-vdW": 0.13}, "activation energy at a fixed concentration of vacancies, eV": {"r²SCAN": 3.43, "PBEsol": 3.37, "RPBE": 3.01, "optB86b-vdW": 3.2}, "r²SCAN binding energy of a pair 5.16 Å apart, eV": 0.06, "the path's highest hop that moves the guest": {"in which": "the guest moves 2.83 Å", "its top over the lowest pair, eV": {"r²SCAN": 1.58, "PBEsol": 1.58, "RPBE": 1.44, "optB86b-vdW": 1.58}}, "directions": "That barrier is for travel in all three dimensions.", "agreement": "r²SCAN, PBEsol, RPBE and optB86b-vdW put the migration barrier from 3.14 to 3.56 eV, a spread of 12% of r²SCAN's value."}, "rates": {"about": "Each is log₁₀ of a rate in s⁻¹, as ν exp(−E/kT) with that functional's energy. ν is 4.2 THz, the frequency in a sine-shaped well of the limiting hop's r²SCAN height, length and mass. That leaves out the entropy and the number of equivalent hops, which can add two or more decades, and an error of 0.1 eV is 0.75 decades at 400 °C.", "one pair's passages over the highest saddle": {"100 °C": {"r²SCAN": -35.5, "PBEsol": -34.6, "RPBE": -29.8, "optB86b-vdW": -32.3}, "400 °C": {"r²SCAN": -14.0, "PBEsol": -13.5, "RPBE": -10.9, "optB86b-vdW": -12.3}, "800 °C": {"r²SCAN": -4.1, "PBEsol": -3.8, "RPBE": -2.1, "optB86b-vdW": -3.0}}}, "the lowest form, in r²SCAN": {"form": "The guest is on a site of Rh, 0.03 Å from its centre. Empty site: Rh (4.2 Å from the guest).", "guest's nearest atoms' distances, Å": {"Al": [2.65, 2.65, 2.65, 2.65, 2.66, 2.66, 2.67, 2.67], "Rh": [2.97, 2.98, 2.98, 2.98, 3.01, 3.01]}, "guest's Bader charge, e": 0.73, "guest's Bader volume, Å³": 6.5, "guest's moment, μB": 0.0, "relaxation volume, Å³": 2.0, "atoms around the guest (x y z from it, Å)": "Al 1.51 -1.53 -1.55; Al 1.51 1.53 -1.55; Al -1.55 1.53 1.51; Al -1.55 -1.53 1.51; Al 1.59 1.42 1.59; Al 1.59 -1.43 1.59; Al -1.55 1.52 -1.55; Al -1.55 -1.52 -1.55; Rh -0.06 0.00 2.97; Rh 2.98 0.00 -0.06; Rh -0.02 2.98 -0.02; Rh -0.02 -2.98 -0.02; Rh -0.02 0.00 -3.01; Rh -3.01 0.00 -0.03"}, "the highest saddle, in r²SCAN": {"on a hop in which": "an atom of Rh moves 3.04 Å", "that atom's nearest atoms' distances, Å": {"Al": [2.33, 2.33, 2.33, 2.33]}, "guest's nearest atoms' distances, Å": {"Al": [2.64, 2.64, 2.66, 2.66, 2.69, 2.69, 2.71, 2.71], "Rh": [2.95, 2.98, 3.01, 3.02, 3.08, 3.19]}, "guest's Bader charge, e": 0.73, "guest's Bader volume, Å³": 6.7, "guest's moment, μB": 0.0, "relaxation volume, Å³": 9.6, "atoms around the guest (x y z from it, Å)": "Al 1.54 1.72 1.28; Al 1.54 -1.72 1.28; Al -1.59 1.56 1.45; Al -1.59 -1.56 1.45; Al 1.49 -1.53 -1.64; Al 1.49 1.53 -1.64; Al -1.55 -1.51 -1.62; Al -1.55 1.52 -1.62; Rh 2.95 0.00 -0.10; Rh -2.98 0.00 -0.08; Rh -0.05 -3.01 -0.12; Rh -0.05 3.01 -0.12; Rh -0.03 0.00 -3.08; Rh 1.45 0.00 2.84"}, "path": {"about": "Energies here are r²SCAN's with the quicker settings, over form A, which is the lowest with the final ones. These hops can be repeated without end, and each round advances the guest by 2.11 Å along [1 0 -1] on average.", "forms": {"A": {"energy, eV": 0.0, "form": "The guest is on a site of Rh, 0.03 Å from its centre. Empty site: Rh (4.2 Å from the guest)."}, "B": {"energy, eV": 0.55, "form": "The guest is on a site of Rh, 0.08 Å from its centre. Empty site: Rh (2.9 Å from the guest)."}}, "hops": [{"from": "A", "to": "B", "in which": "an atom of Rh moves 3.04 Å", "top, eV": 3.47}, {"from": "B", "to": "B", "in which": "the guest moves 2.83 Å", "top, eV": 1.58}, {"from": "B", "to": "A", "in which": "an atom of Rh moves 3.04 Å", "top, eV": 3.47}]}, "notes_on_the_results": {"doubts": ["A host atom's hop limits the path, and atoms can take wrong sites well under its top. Cycles with two host atoms on wrong sites weren't tried, so the barrier is an upper bound."]}, "run_times": ["r²SCAN relaxation of the perfect supercell, in our DFT code (108 atoms): 87 s on 16 vCPUs (AMD EPYC).", "r²SCAN single points at the full cutoff, on the fine mesh with a search for lower electronic states, and on the coarse mesh, in our DFT code, 8 runs (107 to 108 atoms): 43 to 49 s each on one H100.", "single points in PBEsol, RPBE, optB86b-vdW, in our DFT code, 4 runs (107 to 108 atoms): 11 to 23 s each on one H100.", "relaxations of a reference crystal or molecule in each functional, in our DFT code, 8 runs (1 to 2 atoms): 5 to 16 s each on 8 vCPUs (AMD EPYC).", "a search for forms and paths with the learned potential PET-OMat-S 1.0, which only proposes structures (107 atoms): 196 s on 8 vCPUs (AMD EPYC).", "a stretch of the search for the lowest path, which is many r²SCAN relaxations and elastic bands, in our DFT code (107 atoms): 50 s on one H100.", "a search for single sites' forms with the learned potential PET-OMat-S 1.0, which only proposes structures, 2 runs (107 to 108 atoms): 68 to 233 s each on 4 vCPUs (AMD EPYC).", "r²SCAN relaxations of one site, in our DFT code, 2 runs (107 to 108 atoms): 27 to 32 s each on 8 vCPUs (AMD EPYC)."]}